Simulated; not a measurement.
{"material": "monolayer Bi₂Te₃ on IrTe₂", "family": "contacts to monolayer semiconductors", "design": {"channel": "Bi2Te3", "contact": "IrTe2", "face": null}, "system": "monolayer Bi₂Te₃ on IrTe₂", "channel": "Bi₂Te₃", "contact": "IrTe₂", "contact_structure": "1T", "contact_face": "(0001)", "method": "One unstrained sheet on a slab of the contact, relaxed in r²SCAN+rVV10 by our DFT code, with 0.1 eV of Gaussian smearing, from a structure that the learned potential PET-MAD had chosen and relaxed. The Fermi level and the electrostatic potential are from r²SCAN+rVV10 single points in our DFT code. The work of separation is from r²SCAN+rVV10 single points on the whole and its two parts, in our DFT code. The free sheet's HSE06 band edges, from our DFT code, with spin–orbit shifts from HSE06 runs with and without the coupling in our DFT code, are placed by the electrostatic potential at the sheet's innermost atoms. The values are the cells' weighted mean. The check against measurements used spin–orbit shifts from r²SCAN+rVV10 in VASP, and wasn't repeated with the shifts that are used here.", "check_against_measurements": {"summary": "Against published spectra of 18 monolayers on clean conductors (such as those of Bruix et al.), hole barriers were 0.20 eV off (root mean square, and 0.64 at worst), and the change from one channel to another 0.13 eV off, while three monolayer transistors' electron barriers (Xing et al. and Liu et al.) were 0.16 to 0.63 eV under the calculated ones. The change from one contact to another is much less sure: in those spectra it was 0.23 eV off, no better than predicting no change (0.20), and in devices, mostly of thicker flakes that were calculated as one sheet, it was 0.34 eV off against 0.42, a gain that rests on one laboratory's series, with only 5 of 14 large calculated changes measured at half their size or more. One more measured contact gave no result, as its relaxation didn't settle. A later comparison, with one spectrum each of MoSSe, WSSe, PtTe₂, phosphorene, arsenene and PbI₂ (such as that of Sakano et al.), was worse: their hole barriers were 0.38 eV off (0.73 for phosphorene), and a change of channel 0.41 eV, against 0.73 for predicting none. Beyond those, only the dichalcogenides of Mo and W, PtSe₂, InSe and GaSe were compared. The other properties, the metallic compounds and most of the other contacts weren't.", "properties": {"electron barrier": {"bar": "missed, with an error of 0.23 eV in a change of contact in spectra, against 0.20 for predicting no change, though it met the bar in devices and, over all the spectra, for a change of channel", "least_change_taken_as_resolved": "0.45 eV"}, "hole barrier": {"bar": "missed, with an error of 0.23 eV in a change of contact in spectra, against 0.20 for predicting no change, though it met the bar in devices and, over all the spectra, for a change of channel", "least_change_taken_as_resolved": "0.45 eV"}}, "failed": {"a barrier's change between two contacts, against spectra": "an error in a change of 0.23 eV, against a bar of 0.40 and 0.20 for predicting no change, though it beat that against devices"}}, "limits": "This is an ideal, clean and static contact to an undoped sheet, unlike a metal that is evaporated straight onto one. The free sheet's edges are moved rigidly, which leaves out the contact's screening of the gap and the mixing of their states. Barriers read from transistors can be far lower. Only pure Fe, Co and Ni have spin, and no charge density wave is looked for, though a contact's free top layer can relax into one. The sheet can shift one thin slab's work function by up to about 0.3 eV.", "caution": "Some of these results are doubtful; see the notes after them.", "definitions": "The electron barrier is the sheet's conduction edge less the Fermi level, and the hole barrier the Fermi level less its valence edge. The spacing is between the two facing planes of atoms. The work of separation parts the two without letting either relax.", "free_sheet": {"structure": "quintuple layer", "lattice_A": [4.372, 4.372], "ionisation_energy_eV": 5.577, "electron_affinity_eV": 5.139}, "values": {"electron_barrier_eV": -0.403, "hole_barrier_eV": 0.84, "work_function_of_slab_underside_eV": 5.123, "vacuum_level_change_on_adding_sheet_eV": -0.366, "rigid_work_of_separation_J_per_m2": 0.329, "spacing_between_outer_planes_A": 3.269}, "cells": [{"contact_thickness": "2 layers", "contact_strains": [-0.0003, -0.0003], "area_A2": 215.2, "weight": 1, "values": {"electron_barrier_eV": -0.403, "hole_barrier_eV": 0.84, "work_function_of_slab_underside_eV": 5.123, "vacuum_level_change_on_adding_sheet_eV": -0.366, "rigid_work_of_separation_J_per_m2": 0.329, "spacing_between_outer_planes_A": 3.269}, "largest_force_eV_per_A": 0.034, "structure_from_learned_potential": {"cell_A": [[-4.372, 15.145, 0.0], [-10.93, -11.359, 0.0], [0.0, 0.0, 33.01]], "symbols": ["Bi", "Bi", "Te", "Te", "Te", "Bi", "Bi", "Te", "Te", "Te", "Bi", "Bi", "Te", "Te", "Te", "Bi", "Bi", "Te", "Te", "Te", "Bi", "Bi", "Te", "Te", "Te", "Bi", "Bi", "Te", "Te", "Te", "Bi", "Bi", "Te", "Te", "Te", "Bi", "Bi", "Te", "Te", "Te", "Bi", "Bi", "Te", "Te", "Te", "Bi", "Bi", "Te", "Te", "Te", "Bi", "Bi", "Te", "Te", "Te", "Bi", "Bi", "Te", "Te", "Te", "Bi", "Bi", "Te", "Te", "Te", "Te", "Te", "Te", "Te", "Te", "Te", "Te", "Te", "Te", "Te", "Te", "Te", "Te", "Te", "Te", "Te", "Ir", "Ir", "Ir", "Ir", "Ir", "Ir", "Ir", "Ir", "Ir", "Ir", "Ir", "Ir", "Ir", "Ir", "Ir", "Ir", "Te", "Te", "Te", "Te", "Te", "Te", "Te", "Te", "Te", "Te", "Te", "Te", "Te", "Te", "Te", "Te", "Te", "Te", "Te", "Te", "Te", "Te", "Te", "Te", "Te", "Te", "Te", "Te", "Te", "Te", "Te", "Te", "Ir", "Ir", "Ir", "Ir", "Ir", "Ir", "Ir", "Ir", "Ir", "Ir", "Ir", "Ir", "Ir", "Ir", "Ir", "Ir", "Te", "Te", "Te", "Te", "Te", "Te", "Te", "Te", "Te", "Te", "Te", "Te", "Te", "Te", "Te", "Te"], "positions_A": [[-22.271, -5.645, 24.26], [-22.252, -3.134, 20.13], [-20.071, -4.398, 22.191], [-22.222, -5.663, 18.357], [-22.265, -3.108, 25.973], [-24.462, -1.857, 24.253], [-24.483, 0.664, 20.143], [-22.268, -0.587, 22.154], [-24.447, -1.881, 18.404], [-24.458, 0.684, 25.97], [-26.655, 1.944, 24.261], [-26.67, 4.462, 20.093], [-24.488, 3.205, 22.173], [-26.698, 1.912, 18.383], [-26.655, 4.47, 25.99], [-20.078, -1.854, 24.249], [-20.071, 0.696, 20.133], [-17.895, -0.566, 22.178], [-20.038, -1.848, 18.41], [-20.09, 0.685, 25.96], [-22.279, 1.947, 24.244], [-22.29, 4.48, 20.139], [-20.077, 3.221, 22.176], [-22.31, 1.945, 18.413], [-22.28, 4.454, 25.98], [-24.468, 5.732, 24.261], [-24.446, 8.233, 20.107], [-22.266, 6.979, 22.222], [-24.488, 5.694, 18.365], [-24.469, 8.239, 25.997], [-17.888, 1.95, 24.255], [-17.895, 4.503, 20.128], [-15.7, 3.232, 22.18], [-17.896, 2.017, 18.383], [-17.89, 4.467, 25.992], [-20.086, 5.734, 24.267], [-20.085, 8.258, 20.144], [-17.888, 7.01, 22.236], [-20.108, 5.762, 18.4], [-20.089, 8.246, 26.01], [-22.27, 9.51, 24.273], [-22.244, 12.038, 20.15], [-20.09, 10.772, 22.248], [-22.247, 9.513, 18.4], [-22.284, 12.047, 25.991], [-13.526, 1.944, 24.259], [-13.514, 4.464, 20.087], [-11.342, 3.192, 22.181], [-13.543, 1.964, 18.33], [-13.52, 4.466, 25.992], [-15.711, 5.724, 24.267], [-15.714, 8.242, 20.141], [-13.509, 6.985, 22.186], [-15.694, 5.758, 18.374], [-15.695, 8.256, 25.997], [-17.902, 9.511, 24.278], [-17.911, 12.03, 20.136], [-15.732, 10.781, 22.213], [-17.906, 9.506, 18.405], [-17.907, 12.057, 26.003], [-20.079, 13.302, 24.266], [-20.075, 15.849, 20.105], [-17.928, 14.573, 22.195], [-20.085, 13.319, 18.393], [-20.09, 15.843, 25.989], [-3.26, 11.334, 15.229], [-6.023, 8.479, 15.175], [-2.178, 7.601, 15.206], [-8.747, 5.688, 15.192], [-4.889, 4.74, 15.229], [-1.096, 3.831, 15.211], [-11.445, 2.863, 15.245], [-7.569, 1.923, 15.179], [-3.766, 0.942, 15.154], [0.011, -0.005, 15.233], [-10.331, -0.901, 15.168], [-6.507, -1.876, 15.054], [-2.718, -2.891, 15.124], [-9.298, -4.67, 15.102], [-5.488, -5.678, 15.072], [-8.23, -8.473, 15.194], [-3.834, 9.15, 13.815], [-6.548, 6.263, 13.801], [-2.729, 5.395, 13.806], [-9.268, 3.461, 13.831], [-5.391, 2.548, 13.794], [-1.569, 1.607, 13.82], [-12.019, 0.665, 13.849], [-8.159, -0.264, 13.791], [-4.297, -1.257, 13.767], [-4.874, 12.931, 13.844], [-10.955, -3.087, 13.791], [-7.108, -4.081, 13.741], [-7.64, 10.05, 13.771], [-9.856, -6.908, 13.802], [-10.407, 7.221, 13.797], [-13.1, 4.423, 13.865], [-12.602, -1.52, 12.419], [-4.38, 6.947, 12.409], [-11.487, -5.309, 12.411], [-7.082, 4.067, 12.406], [-3.206, 3.18, 12.408], [-10.329, -9.134, 12.422], [-9.842, 1.278, 12.424], [-5.947, 0.342, 12.405], [-2.096, -0.604, 12.422], [-13.642, 2.234, 12.443], [-8.757, -2.468, 12.398], [-4.882, -3.474, 12.386], [-5.45, 10.736, 12.418], [-7.66, -6.321, 12.4], [-8.202, 7.826, 12.409], [-10.924, 5.007, 12.429], [-3.279, 11.359, 9.767], [-6.012, 8.519, 9.767], [-2.186, 7.573, 9.767], [-8.744, 5.68, 9.767], [-4.919, 4.733, 9.767], [-1.093, 3.786, 9.767], [-11.477, 2.84, 9.767], [-7.651, 1.893, 9.767], [-3.826, 0.947, 9.767], [0.0, 0.0, 9.767], [-10.384, -0.947, 9.767], [-6.558, -1.893, 9.767], [-2.732, -2.84, 9.767], [-9.291, -4.733, 9.767], [-5.465, -5.68, 9.767], [-8.198, -8.519, 9.767], [-3.826, 9.15, 8.414], [-6.558, 6.31, 8.414], [-2.732, 5.364, 8.414], [-9.291, 3.471, 8.414], [-5.465, 2.524, 8.414], [-1.64, 1.578, 8.414], [-12.023, 0.631, 8.414], [-8.198, -0.316, 8.414], [-4.372, -1.262, 8.414], [-4.919, 12.937, 8.414], [-10.93, -3.155, 8.414], [-7.105, -4.102, 8.414], [-7.651, 10.097, 8.414], [-9.837, -6.942, 8.414], [-10.384, 7.257, 8.414], [-13.116, 4.417, 8.414], [-12.57, -1.578, 7.0], [-4.372, 6.942, 7.0], [-11.477, -5.364, 7.0], [-7.105, 4.102, 7.0], [-3.279, 3.155, 7.0], [-10.384, -9.15, 7.0], [-9.837, 1.262, 7.0], [-6.012, 0.316, 7.0], [-2.186, -0.631, 7.0], [-13.663, 2.209, 7.0], [-8.744, -2.524, 7.0], [-4.919, -3.471, 7.0], [-5.465, 10.728, 7.0], [-7.651, -6.31, 7.0], [-8.198, 7.888, 7.0], [-10.93, 5.048, 7.0]]}, "structure_after_dft": {"cell_A": [[-4.372, 15.145, 0.0], [-10.93, -11.359, 0.0], [0.0, 0.0, 33.01]], "symbols": ["Bi", "Bi", "Te", "Te", "Te", "Bi", "Bi", "Te", "Te", "Te", "Bi", "Bi", "Te", "Te", "Te", "Bi", "Bi", "Te", "Te", "Te", "Bi", "Bi", "Te", "Te", "Te", "Bi", "Bi", "Te", "Te", "Te", "Bi", "Bi", "Te", "Te", "Te", "Bi", "Bi", "Te", "Te", "Te", "Bi", "Bi", "Te", "Te", "Te", "Bi", "Bi", "Te", "Te", "Te", "Bi", "Bi", "Te", "Te", "Te", "Bi", "Bi", "Te", "Te", "Te", "Bi", "Bi", "Te", "Te", "Te", "Te", "Te", "Te", "Te", "Te", "Te", "Te", "Te", "Te", "Te", "Te", "Te", "Te", "Te", "Te", "Te", "Ir", "Ir", "Ir", "Ir", "Ir", "Ir", "Ir", "Ir", "Ir", "Ir", "Ir", "Ir", "Ir", "Ir", "Ir", "Ir", "Te", "Te", "Te", "Te", "Te", "Te", "Te", "Te", "Te", "Te", "Te", "Te", "Te", "Te", "Te", "Te", "Te", "Te", "Te", "Te", "Te", "Te", "Te", "Te", "Te", "Te", "Te", "Te", "Te", "Te", "Te", "Te", "Ir", "Ir", "Ir", "Ir", "Ir", "Ir", "Ir", "Ir", "Ir", "Ir", "Ir", "Ir", "Ir", "Ir", "Ir", "Ir", "Te", "Te", "Te", "Te", "Te", "Te", "Te", "Te", "Te", "Te", "Te", "Te", "Te", "Te", "Te", "Te"], "positions_A": [[-22.264, -5.646, 24.246], [-22.249, -3.136, 20.148], [-20.057, -4.398, 22.2], [-22.222, -5.655, 18.382], [-22.262, -3.116, 25.951], [-24.462, -1.864, 24.248], [-24.485, 0.652, 20.165], [-22.268, -0.594, 22.165], [-24.444, -1.896, 18.438], [-24.46, 0.679, 25.951], [-26.664, 1.935, 24.254], [-26.67, 4.458, 20.106], [-24.494, 3.191, 22.176], [-26.692, 1.892, 18.412], [-26.661, 4.466, 25.964], [-20.071, -1.851, 24.244], [-20.075, 0.698, 20.163], [-17.893, -0.566, 22.187], [-20.029, -1.843, 18.444], [-20.088, 0.684, 25.94], [-22.285, 1.946, 24.237], [-22.307, 4.489, 20.157], [-20.089, 3.229, 22.185], [-22.312, 1.94, 18.45], [-22.285, 4.448, 25.964], [-24.473, 5.728, 24.251], [-24.451, 8.25, 20.129], [-22.27, 6.981, 22.229], [-24.494, 5.707, 18.395], [-24.471, 8.229, 25.979], [-17.892, 1.96, 24.243], [-17.911, 4.499, 20.15], [-15.706, 3.236, 22.176], [-17.907, 2.014, 18.418], [-17.886, 4.466, 25.975], [-20.092, 5.742, 24.271], [-20.093, 8.262, 20.172], [-17.896, 7.013, 22.246], [-20.121, 5.764, 18.434], [-20.089, 8.242, 26.014], [-22.265, 9.51, 24.279], [-22.232, 12.042, 20.166], [-20.087, 10.768, 22.261], [-22.241, 9.517, 18.426], [-22.285, 12.045, 25.983], [-13.53, 1.945, 24.244], [-13.521, 4.46, 20.091], [-11.342, 3.186, 22.169], [-13.541, 1.952, 18.355], [-13.516, 4.462, 25.965], [-15.712, 5.73, 24.26], [-15.723, 8.224, 20.156], [-13.506, 6.981, 22.184], [-15.709, 5.744, 18.394], [-15.69, 8.252, 25.988], [-17.906, 9.509, 24.289], [-17.906, 12.02, 20.159], [-15.738, 10.764, 22.222], [-17.909, 9.494, 18.434], [-17.909, 12.057, 25.998], [-20.079, 13.303, 24.267], [-20.071, 15.847, 20.119], [-17.932, 14.564, 22.194], [-20.072, 13.316, 18.419], [-20.092, 15.847, 25.965], [-3.28, 11.333, 15.192], [-6.049, 8.469, 15.154], [-2.197, 7.606, 15.176], [-8.768, 5.666, 15.173], [-4.901, 4.726, 15.196], [-1.102, 3.824, 15.18], [-11.461, 2.851, 15.206], [-7.58, 1.902, 15.156], [-3.769, 0.924, 15.137], [0.003, -0.019, 15.195], [-10.342, -0.902, 15.142], [-6.52, -1.889, 15.034], [-2.731, -2.905, 15.103], [-9.312, -4.672, 15.082], [-5.508, -5.692, 15.057], [-8.248, -8.484, 15.166], [-3.869, 9.145, 13.817], [-6.57, 6.248, 13.813], [-2.741, 5.397, 13.816], [-9.272, 3.442, 13.831], [-5.395, 2.528, 13.803], [-1.581, 1.603, 13.822], [-12.037, 0.65, 13.843], [-8.17, -0.278, 13.788], [-4.307, -1.265, 13.776], [-4.902, 12.924, 13.829], [-10.974, -3.086, 13.797], [-7.124, -4.092, 13.752], [-7.663, 10.037, 13.775], [-9.866, -6.903, 13.8], [-10.419, 7.207, 13.806], [-13.112, 4.421, 13.851], [-12.629, -1.537, 12.421], [-4.402, 6.937, 12.419], [-11.499, -5.313, 12.413], [-7.088, 4.05, 12.416], [-3.222, 3.178, 12.418], [-10.344, -9.131, 12.424], [-9.856, 1.259, 12.422], [-5.963, 0.327, 12.399], [-2.123, -0.604, 12.414], [-13.661, 2.225, 12.446], [-8.772, -2.487, 12.39], [-4.902, -3.48, 12.38], [-5.48, 10.729, 12.41], [-7.664, -6.328, 12.395], [-8.215, 7.818, 12.409], [-10.926, 4.997, 12.431], [-3.279, 11.359, 9.763], [-6.012, 8.519, 9.763], [-2.186, 7.573, 9.763], [-8.744, 5.68, 9.763], [-4.919, 4.733, 9.763], [-1.093, 3.786, 9.763], [-11.477, 2.84, 9.763], [-7.651, 1.893, 9.763], [-3.826, 0.947, 9.763], [0.0, 0.0, 9.763], [-10.384, -0.947, 9.763], [-6.558, -1.893, 9.763], [-2.732, -2.84, 9.763], [-9.291, -4.733, 9.763], [-5.465, -5.68, 9.763], [-8.198, -8.519, 9.763], [-3.826, 9.15, 8.399], [-6.558, 6.31, 8.399], [-2.732, 5.364, 8.399], [-9.291, 3.471, 8.399], [-5.465, 2.524, 8.399], [-1.64, 1.578, 8.399], [-12.023, 0.631, 8.399], [-8.198, -0.316, 8.399], [-4.372, -1.262, 8.399], [-4.919, 12.937, 8.399], [-10.93, -3.155, 8.399], [-7.105, -4.102, 8.399], [-7.651, 10.097, 8.399], [-9.837, -6.942, 8.399], [-10.384, 7.257, 8.399], [-13.116, 4.417, 8.399], [-12.57, -1.578, 7.004], [-4.372, 6.942, 7.004], [-11.477, -5.364, 7.004], [-7.105, 4.102, 7.004], [-3.279, 3.155, 7.004], [-10.384, -9.15, 7.004], [-9.837, 1.262, 7.004], [-6.012, 0.316, 7.004], [-2.186, -0.631, 7.004], [-13.663, 2.209, 7.004], [-8.744, -2.524, 7.004], [-4.919, -3.471, 7.004], [-5.465, 10.728, 7.004], [-7.651, -6.31, 7.004], [-8.198, 7.888, 7.004], [-10.93, 5.048, 7.004]]}}], "notes_on_the_results": {"notes": ["the contact's top layer has distorted, by up to 0.12 Å, as in a charge density wave that fits this cell or by the sheet's pull, while the slab's bottom was held flat, so the barriers and the step in the vacuum level include any change that this makes in the contact", "a negative electron barrier means that there is none, and its size is overstated, by up to 0.79 eV, since in the slab's own method, which has no spin–orbit coupling, that band begins to fill so much later"]}, "run_times": ["starting structure from the learned potential PET-MAD (161 atoms): 66 s on 16 vCPUs (AMD EPYC).", "r²SCAN+rVV10 relaxation in our DFT code (161 atoms): 2,410 s on 60 vCPUs (AMD EPYC).", "r²SCAN+rVV10 single point in our DFT code (161 atoms): 600 s on 60 vCPUs (AMD EPYC).", "r²SCAN+rVV10 single points on the whole and its two parts in our DFT code (161 atoms): 656 s on 60 vCPUs (AMD EPYC).", "HSE06 run on the free sheet of Bi₂Te₃ for its spin–orbit shifts, without the coupling, started from r²SCAN, in our DFT code (5 atoms): 61 s on 16 vCPUs (Intel Xeon).", "HSE06 run on the free sheet of Bi₂Te₃ for its spin–orbit shifts, with the coupling, started from r²SCAN, in our DFT code (5 atoms): 1,877 s on 16 vCPUs (Intel Xeon)."]}